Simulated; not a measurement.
{"subject": "Segregation of N as an interstitial to the coincidence interface of Pnma NiSi(010) with Ta-terminated WC-type TaN(0001)", "series": ["Guests as interstitials at the coincidence interface of Pnma NiSi(010) with Ta-terminated WC-type TaN(0001), in which the guest changes", "N as an interstitial at the interfaces of NiSi (MnP type), in which the other material or the faces that meet changes"], "method": "Plane-wave PAW r²SCAN, at a cutoff of 510 eV, with no spin–orbit coupling, zero-point energy or entropy. The periodic cell has 277 sites and one guest for every 1.42 nm² of the interface, 7.6 Å from its images. Its size is fixed, and its second interface, whose atoms are held, is 12.4 Å away across the NiSi. The learned potential PET-MAD proposed forms at the interface from 66 starts, and from more in a second search. r²SCAN relaxed 7 of those forms, mostly the likeliest to be lowest. The perfect crystal, in a cell of 96 sites, was searched likewise. The potential also started the guest on the host's sites, with that atom pushed into a hole or onto the face, and in further holes. Forms that DFT found lower from those are included. Throughout, the perfect crystal included, the guest is an added atom. It may prefer another sort of site, which isn't compared here. A guest beside a vacancy wasn't tried, and a large one may lie lower there. Nor was it tried on the sites of the TaN or inside that, where it may lie lower. Relaxations ran to 0.015 eV/Å, looser than the program's default, on 3 k-points with a Gaussian smearing of 0.25 eV. Each energy is a single point on 19 k-points, at a smearing of 0.15 eV, with a search for lower electronic states, extrapolated to no smearing. In those the program solves a few k-points and interpolates to the rest, which isn't its default, and the search's trials take a coarser mesh. The other cells' meshes are about as dense. The other methods are such single points on r²SCAN's lowest structures, scaled to their own volume of NiSi: PBEsol (480 eV, lengths × 0.9978) and RPBE (480 eV, lengths × 1.0162). Neighbours are an element's atoms up to 1.25 times as far as its nearest. A segregation energy is a form's energy less that of the guest's lowest form in the perfect crystal, so a negative one means that the interface binds it. Whether the guest would dissolve or precipitate isn't tested.", "known_errors": "In our tests on 6 cases at interfaces, twice the area moved the lowest segregation energy by 0.04 eV on average (8% of the mean size, and at most 0.11 eV), and the change in the work of separation by 0.07 eV on average (8% of the mean size, and at most 0.18 eV). Harder searches on other potentials found a form over 0.05 eV lower, in the bulk or at the interface, in none of 20 random cases, and on the faces in 4 of 20. None of those tests had a compound wire or SiO2. An added guest in a conducting compound has many forms. ", "lab_check": "Too few measurements could be compared to pass or fail our segregation energies at interfaces. Against the only one, a loosely measured enthalpy at Al's interface with Al₂O₃, r²SCAN bound the guest too weakly, by 57% of the measured size.", "clean_interface": {"method": "r²SCAN", "surface_cells_of_wire_and_partner": [5, 19], "angle_between_their_shortest_lattice_vectors_deg": 7.4, "wire_strain_percent": 0, "partner_principal_strains_percent": [3.5, -3.0], "wire_thickness_A": 12.4, "partner_thickness_A": 10.9, "wire_atoms_in_a_full_layer": 20, "wire_atoms_added_at_the_interface": 4, "wires_outer_layers": [{"atoms": 24, "spacing_from_the_partners_first_layer_A": 2.2}], "pairs_across_the_interface": {"Ni-N": {"shortest_A": 3.49}, "Ni-Ta": {"shortest_A": 2.49, "within_3.53_A": {"pairs_per_nm2": 27.4, "mean_A": 2.88}}, "Si-N": {"shortest_A": 3.63}, "Si-Ta": {"shortest_A": 2.53, "within_3.37_A": {"pairs_per_nm2": 25.3, "mean_A": 2.79}}}, "work_of_separation_J_m2": 4.55, "parted_face": "The faces keep the interface's own arrangement or number of atoms, so they aren't both perfect.", "work_of_adhesion_against_a_perfect_face_J_m2": 4.51, "work_of_parting_one_layer_within_the_wire_J_m2": 3.08, "found_by": "learned potentials' searches over translations and the number of the wire's formula units, with the lowest forms relaxed in r²SCAN. The orientation and termination were chosen, and the interface was kept sharp.", "antisites": "The clean interface already has Si near a site of the crystal's Ni (1.1 Å from the plane). Sites here are named by their atoms in the clean cell. So a guest or vacancy in such an atom's place is really on the other sublattice, and its binding includes that antisite's removal, while the other element in its place restores the crystal's order."}, "in_the_perfect_crystal": [{"form": "interstitial", "r²SCAN": {"nearest_site_of_the_clean_cell_A": 1.48, "guest_to_neighbours_A": {"Si": [1.71, 1.82], "Ni": [1.93, 1.99, 1.99]}, "guest_Voronoi_volume_A3": 8.4, "largest_move_of_the_host_A": 0.29, "guest_Bader_charge_e": -2.02}}, {"form": "near a site of Ni, whose atom it has pushed into a hole", "r²SCAN": {"site_without_the_guest": {"neighbours": "6 Si at a mean 2.34 Å and 4 Ni at a mean 2.67 Å", "Voronoi_volume_A3": 11.5}, "guest_to_the_pushed_atom_A": 2.91, "guest_off_that_site_A": 1.06, "guest_to_neighbours_A": {"Si": [1.8, 1.82, 1.82], "Ni": [1.91]}, "guest_Voronoi_volume_A3": 9.9, "largest_move_of_the_host_but_for_the_pushed_atom_A": 0.49, "guest_Bader_charge_e": -2.26, "above_the_lowest_eV": 0.19}}], "at_the_interface": [{"form": "interstitial, on the plane", "such_places_per_nm2": 0.7, "r²SCAN": {"nearest_site_of_the_clean_cell_A": 1.17, "guest_to_neighbours_A": {"Si": [1.7], "Ta": [2.0, 2.07, 2.08]}, "guest_Voronoi_volume_A3": 10.6, "largest_move_of_the_host_A": 0.55, "guest_Bader_charge_e": -1.92, "segregation_energy_eV": -3.0}}, {"form": "interstitial, on the plane", "such_places_per_nm2": 0.7, "r²SCAN": {"nearest_site_of_the_clean_cell_A": 1.69, "guest_to_neighbours_A": {"Si": [1.81], "Ni": [1.93], "Ta": [2.07, 2.09, 2.1]}, "guest_Voronoi_volume_A3": 9.3, "largest_move_of_the_host_A": 0.25, "guest_Bader_charge_e": -1.86, "segregation_energy_eV": -2.75}}, {"form": "interstitial, on the plane", "such_places_per_nm2": 0.7, "r²SCAN": {"nearest_site_of_the_clean_cell_A": 1.2, "guest_to_neighbours_A": {"Si": [1.74], "Ni": [2.01], "Ta": [2.04, 2.06, 2.13]}, "guest_Voronoi_volume_A3": 9.7, "largest_move_of_the_host_A": 0.57, "guest_Bader_charge_e": -1.88, "segregation_energy_eV": -2.74}}, {"form": "interstitial, on the plane", "such_places_per_nm2": 0.7, "r²SCAN": {"nearest_site_of_the_clean_cell_A": 1.41, "guest_to_neighbours_A": {"Si": [1.8], "Ni": [1.87], "Ta": [2.07, 2.07, 2.13]}, "guest_Voronoi_volume_A3": 8.8, "largest_move_of_the_host_A": 0.55, "guest_Bader_charge_e": -1.85, "segregation_energy_eV": -2.24}}, {"form": "interstitial, on the plane", "such_places_per_nm2": 0.7, "r²SCAN": {"nearest_site_of_the_clean_cell_A": 1.3, "guest_to_neighbours_A": {"Si": [1.71], "Ta": [1.99, 2.1, 2.11]}, "guest_Voronoi_volume_A3": 10.1, "largest_move_of_the_host_A": 0.62, "guest_Bader_charge_e": -1.92, "segregation_energy_eV": -2.22}}, {"form": "interstitial, on the plane", "such_places_per_nm2": 0.7, "r²SCAN": {"nearest_site_of_the_clean_cell_A": 1.85, "guest_to_neighbours_A": {"Ni": [1.95, 1.98], "Ta": [2.03, 2.06, 2.11], "Si": [2.22], "N": [2.65]}, "guest_Voronoi_volume_A3": 8.9, "largest_move_of_the_host_A": 0.27, "guest_Bader_charge_e": -1.6, "segregation_energy_eV": -2.06}}], "lowest_form": {"segregation_energy_eV": {"r²SCAN": -3.0, "PBEsol": -2.97, "RPBE": -2.93}, "agreement": "The methods agree on the sign. In r²SCAN, PBEsol and RPBE the interface binds the guest. They span 0.07 eV, or 2% of the largest."}, "cohesion": {"method": "The cell is parted between its two materials by 13 Å of vacuum, with a dipole correction, and relaxed. The change in the work of separation is the guest's energy on the faces less that in its lowest form at the interface (Rice and Wang's measure), so a positive one strengthens it and a negative one embrittles it. This is ideal brittle parting, with no plasticity, and it matters only as far as the guest gathers there. r²SCAN relaxed 9 of the potential's forms on the faces. The two materials stay joined at the cell's second interface.", "lab_check": "This sort missed its lab check, of the sign of a guest's effect on adhesion. With the guest in the lowest form that counted on either face, r²SCAN (in some cases r²SCAN+rVV10) had the right sign in 12 of 13 cases where it lowers a measured adhesion, and in 6 of 11 where it raises one (3 of 11 before we found values on oxides' faces unsound, and stopped counting them). With the guest kept on the wire's face those were 9 of 13 and 9 of 11. Most of the measurements are loose, and a bare face can be far more reactive than a real one.", "doubts": ["Some of these results are doubtful; see the notes after them."], "with_the_guest_on_the_face_of_the_wire": {"form": "added, in the outermost plane of the face of NiSi", "r²SCAN": {"guest_to_neighbours_A": {"Si": [1.73, 1.74], "Ni": [1.92, 2.2]}, "largest_move_of_the_host_A": 0.43, "guest_Bader_charge_e": -2.04, "change_in_work_function_eV": -0.03, "segregation_energy_eV": -2.81}, "change_in_work_of_separation_eV_per_guest": {"r²SCAN": 0.19, "PBEsol": 0.26, "RPBE": 0.26}, "at_this_coverage": {"r²SCAN": {"J_m2": 0.02, "percent_of_the_clean_work": 0.5}}, "agreement": "The methods agree on the sign. In r²SCAN, PBEsol and RPBE it raises the work of this parting, which isn't the easiest. They span 0.07 eV, or 27% of the largest."}, "with_the_guest_on_the_face_of_the_other_material": {"form": "added, 1.2 Å beyond the outermost plane of the face of TaN", "r²SCAN": {"guest_to_neighbours_A": {"Ta": [1.99, 2.03, 2.04], "N": [2.64]}, "largest_move_of_the_host_A": 0.09, "guest_Bader_charge_e": -1.48, "change_in_work_function_eV": 0.01, "segregation_energy_eV": -4.71}, "change_in_work_of_separation_eV_per_guest": {"r²SCAN": -1.71, "PBEsol": -1.62, "RPBE": -1.68}, "at_this_coverage": {"r²SCAN": {"J_m2": -0.19, "percent_of_the_clean_work": -4.2}}, "agreement": "The methods agree on the sign. In r²SCAN, PBEsol and RPBE it lowers the work of separation of the interface. They span 0.09 eV, or 5% of the largest."}, "notes_on_the_results": {"doubts": ["In r²SCAN, on the faces, the cell without the guest is magnetic, which may be an artefact.", "The clean NiSi parts more easily within itself, so this isn't where the joint would break, and its own atoms may also gain by staying on the other face."]}}, "structure": {"about": "The lowest form at the interface, relaxed in r²SCAN, in Å, from the guest outwards. The interface is normal to z.", "cell": [[5.11, 5.57, 0.0], [-15.33, 11.14, 0.0], [-0.8, 1.39, 23.283]], "atoms": "N 0.00 0.00 0.00; Si -0.20 -0.50 -1.61; Ta -0.27 1.63 1.13; Ta 1.61 -0.75 1.07; Ta -1.36 -1.03 1.19; N 0.01 -0.07 2.61; Si 2.36 0.62 -1.15; Ni -2.83 -0.40 -1.02; Si -1.62 -2.45 -1.02; Ni 0.63 -2.63 -1.57; Si -2.27 1.86 -1.18; Ni 1.28 2.75 -1.19; Ni 0.98 0.87 -3.08; Ni -1.59 0.38 -3.05; Ta 2.68 1.89 1.14; Ta 0.54 -3.43 1.07; Ta -3.30 1.27 1.14; N 1.09 2.55 2.58; Si 1.79 -1.34 -3.07; Ni 3.16 -1.83 -1.23; Si -0.54 2.51 -2.88; N -1.06 -2.72 2.59; N 2.96 0.20 2.56; N -1.89 2.24 2.61; N -2.95 -0.39 2.60; N 1.90 -2.44 2.56; Ni -0.91 3.78 -1.06; Ta -0.27 1.58 4.02; Ta -1.34 -1.07 4.02; Ta 1.63 -0.77 3.99; Ta -2.19 3.84 1.17; Si -3.15 -1.38 -3.03; Si -0.85 -3.19 -3.24; Ta -4.32 -1.36 1.09; Ni 3.49 0.19 -3.09; Si -0.05 -0.34 -4.73; Ta 4.59 -0.48 1.11; Si 2.28 -4.07 -1.09; Ta 3.53 -3.05 1.17; Si 4.83 0.73 -1.16; Ni -4.07 0.93 -2.92; Si -5.03 0.34 -0.95; Ta 2.70 1.87 4.00; Ta 0.55 -3.40 3.99; Ni -4.29 2.84 -1.18; Ta -3.23 1.27 4.03; Ni -1.72 -1.87 -4.81; N 0.02 -0.09 5.45; Ni 0.82 -2.55 -4.78; Si -2.54 1.57 -4.67; N -0.82 4.87 2.60; Si 2.51 1.44 -4.78; Ni 0.89 3.02 -4.69; Ni 0.89 -4.64 -3.13; N 0.86 -5.06 2.55; Si 5.48 -1.79 -0.97; N -4.86 1.96 2.64; Ni -3.04 5.03 -0.83; N 4.89 -2.13 2.61; Si -3.23 4.19 -2.87; Ta -2.16 3.91 4.04; Ta -4.30 -1.36 4.01; Si 4.28 -3.07 -3.00; Ni 3.34 -1.88 -4.74; Ta 4.59 -0.47 4.00; Ni -1.66 3.72 -4.56; N 1.09 2.55 5.45; Ni 4.60 -4.02 -0.91; Ta 3.52 -3.11 4.02; N -1.06 -2.73 5.45; N 2.97 0.20 5.44; N -1.88 2.25 5.48; N -2.95 -0.38 5.46; N 1.90 -2.43 5.44; Ta 2.52 -5.72 1.06; Ta -5.10 3.62 1.18; Ta -6.24 0.97 1.18; N -3.77 4.61 2.62; Ni 0.91 0.90 -6.43; Ni -1.64 0.25 -6.37; N 3.82 -4.76 2.58; Si 2.51 -4.07 -4.65; Si -0.75 2.45 -6.28; Si -5.08 -0.35 -4.51; Si 1.79 -1.29 -6.46; Ni 3.30 -5.34 -2.83; Ni -4.27 3.02 -4.51; Si -5.85 2.40 -2.80; Si 5.01 -0.35 -4.76; Ta -0.25 1.57 6.90; Ta -1.33 -1.07 6.90; Ta 1.62 -0.77 6.88; Ta 6.50 -2.79 1.18; Ni -6.64 0.19 -2.81; Si -0.79 -3.15 -6.48; Si -3.32 -1.26 -6.37; Ni 3.46 0.23 -6.49; N -0.80 4.89 5.48; Si 6.66 -1.25 -2.98; Ta 2.45 -5.74 4.00; Si -5.25 5.14 -1.01; Ta -6.19 0.98 4.05; Ta -5.11 3.62 4.06; Ni -4.20 0.94 -6.20; N -4.83 1.95 5.49; N 4.86 -2.13 5.45; Ta -4.07 6.35 1.15; Ta 2.70 1.86 6.89; Ta 0.55 -3.41 6.89; Ta -3.22 1.27 6.93; Si -7.58 1.60 -0.98; Ta 5.51 -5.44 1.17; Si 4.56 -6.30 -1.10; Ni 5.84 -2.55 -4.67; Ni -6.88 3.72 -1.17; Ni 0.90 -4.66 -6.40; N 5.94 0.51 5.44; Si -0.09 -0.39 -8.07; Ni 5.85 -4.77 -2.91; N -3.76 4.60 5.50; Ta 0.82 4.21 6.89; Ta 6.48 -2.81 4.03; Ni 7.82 -1.99 -1.10; N 3.78 -4.77 5.46; Ni -4.23 6.46 -2.71; Si -3.34 4.32 -6.15; Ta -2.15 3.91 6.93; Si 7.00 -4.26 -0.99; Ta 4.58 -0.47 6.87; N 0.01 -0.10 8.32; Si 4.31 -3.15 -6.39; Ta 3.50 -3.12 6.91; N -6.69 4.30 2.64; N -7.81 1.67 2.65; N 7.85 -1.82 2.60; Si -2.62 1.60 -7.91; Ta -4.03 6.26 4.06; Si -5.18 5.21 -4.37; N 6.79 -4.48 2.63; Ni 0.83 -2.57 -8.11; Ni -1.78 -1.88 -8.15; Ni 0.78 3.04 -8.00; Si 2.47 1.50 -8.17; Ta 5.40 -5.45 4.04; N 1.13 2.55 8.30; Ta -8.03 3.31 1.19; N 2.96 0.20 8.30; N -1.08 -2.73 8.31; N -2.91 -0.38 8.32; Si -5.91 2.44 -6.10; N -1.85 2.24 8.35; N 1.90 -2.44 8.32; Ni -1.76 3.75 -7.86; Ni 3.43 -5.34 -6.29; Ni -6.87 3.69 -4.41; Si 4.94 -5.96 -4.56; Ni 3.42 -1.87 -8.13; Si -7.74 1.48 -4.39; Ni -6.76 0.26 -6.11; Ta -6.97 5.94 1.17; Ta 2.43 -5.74 6.90; Ta -6.18 0.97 6.93; N -5.65 6.97 2.62; Ta -5.10 3.61 6.95; Si 2.54 -4.06 -8.04; Si -5.18 -0.31 -7.83; Si 6.86 -1.28 -6.30; Ni -6.86 5.81 -2.79; Ni -6.07 7.16 -0.84; Ni -4.33 3.07 -7.80; N 5.69 -7.12 2.63; Si 5.11 -0.37 -8.12; Si 7.48 -4.09 -4.44; Ta -8.06 3.33 4.07; N -0.77 4.85 8.31; N -7.79 1.67 5.51; N -6.71 4.30 5.51; Ni 8.37 -1.88 -4.52; N 7.82 -1.83 5.47; N 6.74 -4.48 5.48; Ni 0.76 0.90 -9.71; Ta 9.42 -2.47 1.17; Ni 5.98 -4.68 -6.23; Ni -1.79 0.33 -9.66; Ni -4.23 6.48 -6.08; N -4.81 1.94 8.36; N 4.83 -2.13 8.30; Ta 6.46 -2.82 6.90; Ni -9.33 3.11 -1.03; Ta -0.19 1.58 9.76; Ta 1.61 -0.82 9.75; Ta -1.35 -1.07 9.78; Si -8.54 4.27 -2.77; Si 1.81 -1.24 -9.78; Si -0.87 2.52 -9.68; Ta -6.98 5.97 4.06; Ta -4.03 6.25 6.96; N 5.91 0.50 8.30; Si 9.36 -3.09 -2.85; N -3.76 4.57 8.39; Ni 5.98 -2.55 -7.98; N 3.77 -4.77 8.36; Ta 2.72 1.82 9.80; Si -3.50 -1.17 -9.65; Ta 5.39 -5.45 6.94; Ta 0.47 -3.39 9.78; Si -0.75 -3.16 -9.86; Ni -4.27 1.08 -9.46; Ta -3.16 1.30 9.87; Ni 3.52 0.26 -9.86; N -5.63 6.95 5.50; Ta 9.43 -2.52 4.05; N 5.67 -7.12 5.50; Ta 0.85 4.23 9.72; Si -5.22 5.24 -7.74; Ta 4.55 -0.49 9.73; Ta -2.13 3.92 9.82; Ni -6.80 5.80 -6.04; Ni -9.45 2.98 -4.45; Ni 0.99 -4.70 -9.75; Ta 3.50 -3.12 9.85; Si -3.37 4.34 -9.45; Ni -6.88 3.72 -7.73; Si -7.72 1.54 -7.73; Si 5.04 -5.98 -7.88; Si 4.48 -3.21 -9.69; Ta -8.06 3.33 6.96; Si -0.37 -0.46 -11.32; Si 6.84 -6.85 -6.09; Ta -6.99 5.97 6.94; Si -5.99 2.56 -9.51; N -6.70 4.30 8.38; Ta 2.37 -5.74 9.76; N 7.82 -1.83 8.32; Ni 3.56 -5.34 -9.64; Ni -6.78 0.31 -9.38; N -7.82 1.66 8.40; Ta -6.21 0.92 9.77; Ni -2.07 -1.90 -11.27; N 6.73 -4.48 8.35; Si 9.39 -3.17 -6.12; Ta -5.15 3.54 9.85; Si 7.63 -4.11 -7.80; Ni 0.91 -2.48 -11.39; Ni 8.48 -1.90 -7.84; Si 2.19 1.50 -11.42; Si -2.74 1.73 -11.29; Ni 0.53 3.33 -11.35; Ta 9.42 -2.53 6.93; Ta 6.42 -2.76 9.72; Ni 3.56 -1.89 -11.30; Ni -1.89 3.96 -11.20; Ni -4.20 6.49 -9.35; Ni 6.10 -4.76 -9.41; Si 7.20 -1.50 -9.80; N -5.64 6.95 8.37; Si -5.27 0.08 -11.13; Si 2.61 -4.04 -11.36; Ta -4.08 6.26 9.87; Ni -4.45 3.27 -11.13; Ta 5.39 -5.44 9.86; Si 5.30 -0.43 -11.39; Ni 5.90 -8.15 -7.74; Ni 6.13 -2.82 -11.30; Ta -8.14 3.37 9.86; N -9.68 4.03 8.38; Ta -7.00 5.97 9.81; Si -5.23 5.53 -11.24; Si 6.86 -7.00 -9.48; Ni -6.96 3.79 -11.18; Si 9.47 -3.17 -9.42; Si -7.92 0.81 -11.25; Ta 9.37 -2.51 9.81; Si 4.52 -6.58 -11.31; Ni 8.57 -5.36 -9.48; Si 7.20 -5.23 -11.34; Ni 8.61 -3.17 -11.47; Ni 6.01 -8.38 -11.18"}, "run_times": ["relaxations with the learned potential PET-MAD, which propose the guest's sites, 4 runs (96 to 277 atoms): 246 to 1,541 s each on 16 vCPUs (AMD EPYC).", "r²SCAN relaxation, 10 runs (96 to 97 atoms): 122 to 293 s each on 8 vCPUs (AMD EPYC).", "r²SCAN single point, with a search for lower electronic states, in the DFT code, 3 runs (96 to 97 atoms): 466 to 654 s each on 8 vCPUs (AMD EPYC).", "PBEsol stresses of the perfect crystal, for its lattice, in the DFT code (8 atoms): 54 s on 16 vCPUs (AMD EPYC).", "PBEsol single point, with a search for lower electronic states, in the DFT code, 2 runs (96 to 97 atoms): 303 to 304 s each on 8 vCPUs (AMD EPYC).", "RPBE stresses of the perfect crystal, for its lattice, in the DFT code (8 atoms): 49 s on 16 vCPUs (AMD EPYC).", "RPBE single point, with a search for lower electronic states, in the DFT code, 2 runs (96 to 97 atoms): 293 to 336 s each on 8 vCPUs (AMD EPYC).", "r²SCAN relaxation, 9 runs (277 to 278 atoms): 585 to 1,337 s each on 16 vCPUs (AMD EPYC, Intel Xeon).", "r²SCAN single point, with a search for lower electronic states, in the DFT code, 7 runs (277 to 278 atoms): 87 to 620 s each on one H200.", "r²SCAN relaxation, 6 runs (277 to 278 atoms): 23 to 42 s each on one H200.", "r²SCAN relaxation, 12 runs (277 to 278 atoms): 27 to 51 s each on one H100.", "r²SCAN single point, with a search for lower electronic states, in the DFT code, 4 runs (278 atoms): 99 to 880 s each on one H100.", "PBEsol single point, with a search for lower electronic states, in the DFT code, 3 runs (278 atoms): 45 to 80 s each on one H100.", "PBEsol single point, with a search for lower electronic states, in the DFT code, 2 runs (277 atoms): 42 to 70 s each on one H200.", "RPBE single point, with a search for lower electronic states, in the DFT code, 3 runs (278 atoms): 46 to 95 s each on one H100.", "RPBE single point, with a search for lower electronic states, in the DFT code, 2 runs (277 atoms): 54 to 83 s each on one H200."]}